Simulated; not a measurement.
{"conductor": "Mo (bcc)", "grain_boundary": "asymmetric 54.0° boundary (-2 -11 8)/(-4 -1 2) (Σ63)", "series": ["Asymmetric high-angle grain boundaries in Mo (bcc)", "The asymmetric 54.0° boundary (-2 -11 8)/(-4 -1 2) (Σ63) in cubic conductors"], "method_of_the_energies": "Plane-wave PAW DFT in our DFT code, at 0 K, without vibrations or spin–orbit coupling. The periodic cell has 266 atoms, and two boundaries about 15 Å apart, which an inversion makes alike. r²SCAN relaxed its atoms (to 0.015 eV/Å, on a coarser mesh, and without the program's test for saddles) and its third vector. The energies are single points on a mesh of 16 k-points in the whole zone, in a single layer along the normal, with a Gaussian smearing of 0.15 eV extrapolated to none, and with the search for lower electronic states on. Those in PBEsol and RPBE are on r²SCAN's structures, scaled evenly to each method's own bulk volume. The plane waves fade out smoothly around 450 eV in r²SCAN, 450 eV in PBEsol and 450 eV in RPBE. The boundary's energy is the excess over the perfect crystal, on the same k-points in the plane, so that much of their error cancels.", "method_of_the_resistance": "Landauer transmission at zero bias between two semi-infinite perfect crystals, from plane-wave PAW DFT in our DFT code, in r²SCAN, PBEsol and LAK (the meta-GGA of Lebeda, Aschebrock and Kümmel), all on one structure. The junction's potential comes from a slab of 398 atoms, with about 15 Å or more of each crystal, k-points that span 38 Å or more, a Gaussian smearing of 0.1 eV and no search for lower electronic states. Each crystal's potential comes from a bulk run of its own. The plane waves fade out smoothly around 450 eV in r²SCAN, 300 eV in PBEsol and 570 eV in LAK. The conductance per area, G, is averaged over the electrons' energies at 300 K, with the atoms at rest, and is summed over 42 inequivalent k-points in r²SCAN, on a fixed mesh of 10×8. With G₁ and G₂ the perfect crystals' ballistic conductances, the specific resistance is 1/G − (1/G₁ + 1/G₂)/2, a formula that takes the arriving electrons' directions to be randomised. 1 fΩ m² is 10⁻¹⁵ Ω m². The junction is one boundary of the periodic cell, cut midway to the next on each side, and not relaxed again. The program's second, refined self-consistent run was left out.", "structure_found_by": "Learned potentials only proposed the structures. 2 independent searches, and one more from their best, made 2,963 trials on the learned NEP89 and PET-MAD-XS, many with annealing, that varied the grains' slide and the boundary's number of atoms. The learned PET-MAD ranked the best. r²SCAN relaxed 5 candidates, and this is the lowest that ended soundly, as the relaxation's mesh ranked them. No larger repeat was tried, and the search kept the boundary to a layer about 10 Å thick.", "tests": "These tests began from our usual meshes, which have a single layer of k-points along the normal. We tested one randomly drawn high-angle boundary in each of nine conductors, in r²SCAN. Grains about 1.7 times as thick changed the energy by at most 3%. Outside MoSi2, they changed the resistance by 4% in Cu and by under 2% in the rest. In six, 18 Å of each crystal in place of 11, and a finer sum over k-points, each changed the resistance by under 1%. MoSi2's changed by 7% with a longer slab and by 2% with a finer sum. Searches twice as long, from other seeds, changed the energy by at most 1.9% for eight boundaries in elemental metals and eight in compounds, but two of their resistances by 5 and 9%. For one boundary each in CoAl, RhAl, IrAl, NiSi and NiSi2, 22 Å of each crystal in place of 15 changed the resistance by at most 0.4%, though a crystal's potential had strayed by up to 0.5 eV. On 15 ordered grain boundaries in 11 conductors, 25 Å of each crystal in the slab changed the resistance by at most 0.5%. As a second code, SIESTA with TBtrans repeated 21 of our smaller general boundaries and faults in PBEsol, on the same structures and by the same formula. Of those, 9 had guests, and all were drawn at random. Our DFT code's whole resistance differed from SIESTA's by a median 0.9%, and by at most 19%.", "lab_check": "This method missed its lab check. As a share of what measured polycrystals show for each boundary crossed, which is itself uncertain by up to twofold, the median resistance of three to five clean general boundaries was about 110% in Al, 30% in Cu and 30% in Ni. Against less certain measurements it was about 110% in Ag, 50% in Au and 90% in Mo. In Zn the search gave too few boundaries to compare. Earlier studies by this method missed too, as real boundaries in bulk metals resisted more than the calculated ones. These energies haven't been compared with measurements.", "geometry": {"chosen": "At random, from the boundaries with unlike planes on the two sides that fit a small periodic cell, are turned by over 15° and lie over 10° from a symmetric one, leaving out those near Σ3 to Σ11. It stands for a general boundary, but isn't a draw from a real film's.", "lower grain": {"plane": "(-2 -11 8)", "along_x": "[-1 -2 -3]"}, "upper grain": {"plane": "(-4 -1 2)", "along_x": "[-1 -2 -3]"}, "disorientation_deg": 54.0, "that_smallest_equivalent_rotation's_axis_from_the_boundary's_normal_deg": 26, "sigma": 63, "largest_strain_of_either_grain_in_the_plane_percent": 0.0, "r²SCAN_lattice_constants_A": [3.151, 3.151, 3.151]}, "energy_J_m2": {"r²SCAN": 2.02, "PBEsol": 1.95, "RPBE": 1.8}, "resistance": {"r²SCAN": {"specific_resistance_fOhm_m2": 0.828, "conductance_per_fOhm_m2": 0.6016, "perfect_crystal's_ballistic_conductance_per_fOhm_m2": {"lower grain": 1.19, "upper grain": 1.21}, "percent_of_channels_reflected": {"lower grain": 49.3, "upper grain": 50.2}, "percent_that_must_reflect_for_want_of_a_channel_at_the_same_wavevector_of_this_cell": {"lower grain": 2.0, "upper grain": 4.0}, "change_in_the_resistance_on_every_other_k_point_percent": -1.4}, "PBEsol": {"specific_resistance_fOhm_m2": 0.797, "conductance_per_fOhm_m2": 0.6237, "perfect_crystal's_ballistic_conductance_per_fOhm_m2": {"lower grain": 1.23, "upper grain": 1.25}, "percent_of_channels_reflected": {"lower grain": 49.2, "upper grain": 50.3}, "percent_that_must_reflect_for_want_of_a_channel_at_the_same_wavevector_of_this_cell": {"lower grain": 2.0, "upper grain": 4.0}, "change_in_the_resistance_on_every_other_k_point_percent": -0.6}, "LAK": {"specific_resistance_fOhm_m2": 0.867, "conductance_per_fOhm_m2": 0.576, "perfect_crystal's_ballistic_conductance_per_fOhm_m2": {"lower grain": 1.14, "upper grain": 1.16}, "percent_of_channels_reflected": {"lower grain": 49.5, "upper grain": 50.4}, "percent_that_must_reflect_for_want_of_a_channel_at_the_same_wavevector_of_this_cell": {"lower grain": 2.0, "upper grain": 4.0}, "change_in_the_resistance_on_every_other_k_point_percent": -1.8}}, "its_range_across_methods_as_percent_of_their_mean": 8.4, "resistivity_that_one_such_boundary_across_a_line_every_10_nm_would_add_uOhm_cm": {"r²SCAN": 8.28, "PBEsol": 7.97, "LAK": 8.67}, "resistance_over_that_of_a_wall_that_scatters_every_electron_at_random": {"r²SCAN": 0.99, "PBEsol": 0.99, "LAK": 1.0}, "copper_by_the_same_methods": {"of": "the same boundary", "specific_resistance_fOhm_m2": {"r²SCAN": 0.191, "PBEsol": 0.19, "LAK": 0.199}, "this_one's_over_that": {"r²SCAN": 4.3, "PBEsol": 4.2, "LAK": 4.4}}, "another_form_of_this_boundary": {"about": "In r²SCAN, the highest form on which one of the searches ended, as the relaxation's mesh ranked them.", "energy_J_m2": 2.01, "specific_resistance_fOhm_m2": 0.827}, "the_boundary": {"about": "In r²SCAN, against the perfect crystal with as many atoms. An atom is disturbed if its dozen or so nearest neighbours lie, as a root mean square, over 0.27 Å from their places on either side.", "repeat's_area_A2": 136.5, "excess_volume_A3_per_A2": 0.21, "disturbed_atoms_per_nm2": 30.8, "thickness_of_their_layer_A": 5.5, "change_in_pairs_within_3.8_A_per_nm2": {"Mo–Mo": -8.8}, "shortest_distances_A": {"Mo–Mo": {"here": 2.42, "in_the_bulk": 2.73}}, "roomiest_hole's_distance_to_its_atoms_A": {"here": 2.14, "in_the_bulk": 1.76}}, "structure": {"repeat_in_the_plane_A": [[11.7891, 0.0, 0.0], [5.8946, 11.5767, 0.0]], "lower_crystal": {"fills_the_heights_below_A": -0.057, "vectors_A": [[11.7891, 0.0, 0.0], [-5.8945, 11.5767, 0.0], [1.6842, 2.1438, 0.1146]], "atoms_A": [["Mo", 2.947, 5.788, 0.0]]}, "atoms_between_A": [["Mo", 2.947, 5.788, 0.0], ["Mo", 4.655, 7.941, 0.113], ["Mo", 6.328, 10.083, 0.239], ["Mo", 2.094, 0.633, 0.351], ["Mo", 3.783, 2.778, 0.465], ["Mo", 5.491, 4.935, 0.579], ["Mo", 7.176, 7.085, 0.708], ["Mo", 8.838, 9.215, 0.823], ["Mo", 10.509, 11.356, 0.926], ["Mo", 6.322, 1.936, 1.019], ["Mo", 8.016, 4.083, 1.159], ["Mo", 9.677, 6.213, 1.273], ["Mo", 11.34, 8.351, 1.371], ["Mo", 13.047, 10.51, 1.456], ["Mo", 8.86, 1.082, 1.6], ["Mo", 10.525, 3.215, 1.728], ["Mo", 12.174, 5.344, 1.824], ["Mo", 13.887, 7.504, 1.889], ["Mo", 15.61, 9.658, 2.042], ["Mo", 11.4, 0.227, 2.209], ["Mo", 1.24, 2.34, 2.297], ["Mo", 2.932, 4.477, 2.37], ["Mo", 4.659, 6.646, 2.502], ["Mo", 6.362, 8.802, 2.678], ["Mo", 8.002, 10.932, 2.811], ["Mo", 3.756, 1.475, 2.862], ["Mo", 5.484, 3.643, 2.953], ["Mo", 7.193, 5.797, 3.129], ["Mo", 8.837, 7.934, 3.275], ["Mo", 10.471, 10.064, 3.344], ["Mo", 6.312, 0.643, 3.381], ["Mo", 8.029, 2.797, 3.553], ["Mo", 9.679, 4.931, 3.737], ["Mo", 13.046, 9.219, 3.783], ["Mo", 11.298, 7.057, 3.792], ["Mo", 14.774, 11.374, 3.956], ["Mo", 10.54, 1.926, 4.16], ["Mo", 13.875, 6.22, 4.197], ["Mo", 12.148, 4.042, 4.257], ["Mo", 15.621, 8.368, 4.373], ["Mo", 5.517, 10.501, 4.616], ["Mo", 2.904, 3.143, 4.735], ["Mo", 4.665, 5.315, 4.827], ["Mo", 1.248, 1.07, 4.853], ["Mo", 6.349, 7.486, 5.086], ["Mo", 5.491, 2.292, 5.259], ["Mo", 7.981, 9.648, 5.357], ["Mo", 3.66, 0.21, 5.397], ["Mo", 7.161, 4.491, 5.539], ["Mo", 12.257, 10.894, 5.627], ["Mo", 8.8, 6.654, 5.785], ["Mo", 10.397, 8.794, 5.838], ["Mo", 8.019, 1.525, 5.911], ["Mo", 13.076, 7.95, 6.009], ["Mo", 9.667, 3.663, 6.174], ["Mo", 14.762, 10.113, 6.264], ["Mo", 11.204, 5.816, 6.345], ["Mo", 13.88, 4.994, 6.356], ["Mo", 10.486, 0.662, 6.565], ["Mo", 3.772, 7.076, 6.632], ["Mo", 12.103, 2.678, 6.882], ["Mo", 5.402, 9.125, 7.037], ["Mo", 4.526, 3.705, 7.113], ["Mo", 5.402, 0.684, 7.456], ["Mo", 7.011, 11.154, 7.461], ["Mo", 6.191, 5.964, 7.485], ["Mo", 12.176, 9.419, 7.83], ["Mo", 7.055, 3.036, 7.884], ["Mo", 7.857, 8.194, 7.916], ["Mo", 13.067, 6.651, 8.222], ["Mo", 7.95, 0.229, 8.267], ["Mo", 8.776, 5.383, 8.339], ["Mo", 2.813, 1.477, 8.432], ["Mo", 2.086, 3.99, 8.554], ["Mo", 9.537, 10.555, 8.695], ["Mo", 14.716, 9.149, 8.694], ["Mo", 9.646, 2.722, 8.731], ["Mo", 10.388, 7.946, 9.092], ["Mo", 3.804, 6.686, 9.121], ["Mo", 10.527, 0.196, 9.161], ["Mo", 4.655, 4.221, 9.501], ["Mo", 11.234, 5.355, 9.522], ["Mo", 5.497, 9.318, 9.639], ["Mo", 5.404, 1.661, 9.71], ["Mo", 12.102, 2.792, 9.929], ["Mo", 6.324, 6.786, 9.985], ["Mo", 12.12, 10.628, 10.02], ["Mo", 1.229, 0.291, 10.232], ["Mo", 7.163, 4.208, 10.278], ["Mo", 12.962, 8.01, 10.391], ["Mo", 7.978, 9.332, 10.532], ["Mo", 7.971, 1.599, 10.6], ["Mo", 13.822, 5.419, 10.794], ["Mo", 8.799, 6.759, 10.86], ["Mo", 14.69, 10.584, 11.003], ["Mo", 2.883, 2.828, 11.069], ["Mo", 9.624, 4.158, 11.242], ["Mo", 3.707, 0.3, 11.284], ["Mo", 15.533, 8.016, 11.423], ["Mo", 10.439, 9.305, 11.607], ["Mo", 10.466, 1.571, 11.626], ["Mo", 4.597, 5.441, 11.776], ["Mo", 11.272, 6.719, 11.963], ["Mo", 5.431, 10.586, 12.0], ["Mo", 5.437, 2.86, 12.075], ["Mo", 12.124, 4.138, 12.345], ["Mo", 6.289, 8.021, 12.363], ["Mo", 6.256, 0.299, 12.374], ["Mo", 1.197, 1.575, 12.696], ["Mo", 7.128, 5.456, 12.699], ["Mo", 12.978, 9.307, 12.722], ["Mo", 7.951, 10.597, 13.01], ["Mo", 7.954, 2.877, 13.024], ["Mo", 13.824, 6.729, 13.08], ["Mo", 8.788, 8.033, 13.338], ["Mo", 8.786, 0.303, 13.371], ["Mo", 2.896, 4.142, 13.439], ["Mo", 9.617, 5.455, 13.68], ["Mo", 15.526, 9.305, 13.745], ["Mo", 3.742, 1.572, 13.752], ["Mo", 10.456, 2.873, 14.039], ["Mo", 10.465, 10.593, 14.065], ["Mo", 4.588, 6.729, 14.119], ["Mo", 11.308, 0.298, 14.4], ["Mo", 11.296, 8.028, 14.402], ["Mo", 5.435, 4.147, 14.457], ["Mo", 12.135, 5.456, 14.74], ["Mo", 6.266, 9.306, 14.758], ["Mo", 6.272, 1.573, 14.784], ["Mo", 12.991, 2.872, 15.086], ["Mo", 7.111, 6.734, 15.111], ["Mo", 12.997, 10.588, 15.116], ["Mo", 2.051, 0.296, 15.433], ["Mo", 7.944, 4.159, 15.45], ["Mo", 13.837, 8.023, 15.467]], "upper_crystal": {"fills_the_heights_above_A": 15.622, "vectors_A": [[5.8945, -3.8589, 0.0], [5.8946, 3.8589, 0.0], [0.8421, -2.5726, 0.3438]], "atoms_A": [["Mo", 7.944, 4.159, 15.45]]}}, "run_times": ["r²SCAN relaxation of the bulk, in our DFT code (1 atoms): 6 s on 16 vCPUs (AMD EPYC).", "search for the boundary's low forms, on the learned potentials NEP89, PET-MAD-XS and PET-MAD, 3 runs: 2,201 to 2,215 s each on 32 vCPUs (Intel Xeon).", "r²SCAN relaxation of a form of the boundary, in our DFT code, 5 runs (266 to 273 atoms): 233 to 1,316 s each on 32 vCPUs (AMD EPYC, AMD EPYC 9755, Intel Xeon).", "r²SCAN single points of the grains' perfect crystals, in our DFT code, 2 runs (1 atoms): 7 to 30 s each on 16 vCPUs (AMD EPYC, Intel Xeon).", "r²SCAN single point of the bicrystal, in our DFT code, 2 runs (266 to 268 atoms): 172 to 173 s each on one H100.", "PBEsol relaxation of the bulk, in our DFT code (1 atoms): 7 s on 16 vCPUs (AMD EPYC).", "PBEsol single point of the bicrystal, in our DFT code, in which at least one calculation stopped for want of memory: 5,660 s on 32 vCPUs (Intel Xeon).", "PBEsol single point of the bicrystal, in our DFT code (266 atoms): 98 s on one H100.", "PBEsol single points of the grains' perfect crystals, in our DFT code (1 atoms): 28 s on 16 vCPUs (Intel Xeon 6975P-C).", "RPBE relaxation of the bulk, in our DFT code (1 atoms): 9 s on 16 vCPUs (AMD EPYC).", "RPBE single point of the bicrystal, in our DFT code, in which at least one calculation stopped for want of memory: 4,960 s on 32 vCPUs (Intel Xeon).", "RPBE single point of the bicrystal, in our DFT code (266 atoms): 109 s on one H100.", "RPBE single points of the grains' perfect crystals, in our DFT code (1 atoms): 47 s on 16 vCPUs (Intel Xeon 6975P-C).", "r²SCAN transmission in our DFT code, 2 runs (398 to 399 atoms): 434 to 455 s each on one H100.", "PBEsol transmission in our DFT code (398 atoms): 382 s on one H100.", "LAK transmission in our DFT code (398 atoms): 1,035 s on one H100.", "r²SCAN single point of the bicrystal, in our DFT code, in which at least one calculation stopped for want of memory: 5,468 s on 32 vCPUs (Intel Xeon)."]}